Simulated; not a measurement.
{"material": "amorphous SiO₂/largely crystalline HfO₂ with an oxide layer of 75% Rb and 25% Ge", "family": "dipole layers between amorphous silica and largely crystalline hafnia", "design": {"dopant": "Rb", "codopant": "Ge", "share": 25}, "added_cations_1e14_per_cm2": {"Ge": 1.81, "Rb": 5.44}, "method": "Learned potentials made this structure. NEP89 quenched the two films, and PET-MAD relaxed them, and then, with every mass set to 25 u, melted the middle of the stack at 5000 K, held it at 3200 K for 4.5 ps, cooled it to 1400 K in 9 ps and then to 100 K, and relaxed it. r²SCAN at 500 eV (PAW, Γ point, dipole correction) then relaxed it for up to 12 steps, towards 0.12 eV/Å. Atoms tagged 0 stayed where the potentials put them, and those tagged 2 moved as one body. The undoped stacks' and crystalline oxides' values were calculated beforehand in the DFT code, with the same PAW files. A threshold shift is the vacuum step of a blank, which is the same stack with a layer of HfO₂, less this stack's.", "check_against_measurements": "This method missed its check: for six elements, differences between mean shifts were 0.32 V off, where 0.25 was allowed and predicting no change gives 0.44. That supports a large change's direction, and not its size. The other quantities are unchecked. No measured shift was compared for Ge. No measured shift was compared for Rb.", "limits": "There is no silicon channel, gate metal or fixed charge, and the layer was put at the interface by hand. The potentials have no explicit long-range electrostatics. PET-MAD's energies favour large dipoles more than r²SCAN's do, so it probably exaggerates differences between layers. The slab's free faces can set its gap. The melt's height is fixed by an assumed volume for each oxide, which the added thickness mostly repeats.", "note": "This is one small glass. Its step scatters from glass to glass by 0.6 to 1.2 V, depending on the layer, so only the mean of many is a prediction. A state's shares are as the DFT code divides it among the atoms, and another division would give other shares.", "zero_of_the_shifts": "The blank only adds HfO₂ to HfO₂, which should shift nothing, yet its vacuum step lies 0.26 ± 0.05 V from that of the stack with no layer, for an unknown cause. So the zero of these shifts is unsure by about that much, and those from the blank were mostly more negative than the measured ones.", "threshold_shift_of_all_cells_V": {"mean": -1.638, "standard_error": 0.102, "cells": 123, "mean_from_the_stack_with_no_layer": -1.373}, "r2SCAN": {"vacuum_step_hafnia_less_silica_eV": -0.508, "slab_gap_eV": 3.841, "highest_filled_state_shares": {"O": 0.94, "Si": 0.0, "Hf": 0.04, "Rb": 0.02, "Ge": 0.0}, "lowest_empty_state_shares": {"O": 0.45, "Si": 0.0, "Hf": 0.55, "Rb": 0.0, "Ge": 0.0}, "threshold_shift_V": -0.582, "largest_force_left_eV_per_angstrom": 0.08, "dopants": {"Ge": {"effective_coordination_number": 3.89, "oxygen_bond_angstrom": 1.756, "share_of_its_oxygens_on_Si": 0.12, "share_of_its_oxygens_on_Hf": 0.75}, "Rb": {"effective_coordination_number": 5.49, "oxygen_bond_angstrom": 2.928, "share_of_its_oxygens_on_Si": 0.55, "share_of_its_oxygens_on_Hf": 0.45}}, "Si_O_Si_bridges": 46, "oxygens_on_one_Si": 4, "O_O_bonds": 0}, "structure_from_the_learned_potentials": {"cell_angstrom": [10.5, 10.5, 30.0], "elements": "O O O Si O O Si Si O O O O O O Si O O Si Si O O O Si O O Si Si Si Si O O O Si Si O O O O O O O O O Si O Si O O O O O O Si Si Si O Si O Si O Si O O Si O Si Si O O O O O O O Hf Hf O O O Hf O O O Hf O Hf Hf O O O O Hf O Hf O O Hf O Hf O Hf O O Hf O Hf O O O O O O Hf O O O O Hf Hf Hf O O O O O Hf O Hf O O O Hf Hf Hf O O Hf O Hf O O O O O Rb Rb O Rb O Ge O Ge O O Rb Rb Rb O O", "tags": "010101000100110001111001111100000010100001110011001100111000000011110011212111122111122221111111211112222122122221112211222111121211211221221121111111111111111", "positions_angstrom": [[1.491, 1.993, 9.109], [2.236, 3.91, 10.666], [9.067, 2.102, 5.603], [3.809, 8.707, 11.684], [9.126, 8.83, 7.76], [1.764, 5.977, 11.896], [10.117, 4.784, 8.484], [3.852, 3.66, 6.772], [1.049, 8.034, 7.827], [5.037, 8.332, 10.648], [8.272, 7.332, 5.76], [5.706, 0.946, 8.33], [7.299, 2.223, 9.976], [0.235, 10.168, 9.317], [5.2, 6.271, 7.386], [8.322, 10.027, 5.565], [3.523, 3.583, 8.332], [0.605, 1.031, 10.075], [0.992, 4.715, 11.272], [0.099, 4.184, 12.544], [8.885, 9.076, 11.968], [2.605, 4.09, 5.859], [10.39, 8.672, 8.763], [1.484, 0.776, 11.417], [0.603, 8.091, 12.634], [8.369, 2.244, 11.2], [7.497, 9.968, 11.788], [9.092, 4.828, 12.708], [1.323, 4.971, 6.234], [8.034, 4.657, 5.957], [4.728, 7.453, 6.38], [4.507, 6.543, 8.834], [7.152, 0.854, 9.081], [3.943, 8.838, 6.676], [2.7, 8.174, 10.518], [4.949, 4.838, 6.682], [10.352, 4.835, 10.079], [9.481, 3.463, 7.78], [6.614, 1.457, 5.884], [8.233, 0.871, 7.862], [0.058, 4.29, 5.494], [7.306, 10.139, 10.135], [3.13, 2.062, 13.164], [3.944, 7.923, 9.478], [1.112, 4.947, 7.862], [1.286, 8.006, 6.215], [9.825, 1.899, 10.58], [3.717, 1.888, 10.507], [4.82, 10.1, 6.25], [6.773, 6.34, 7.647], [8.191, 3.722, 11.877], [9.122, 6.361, 12.099], [9.26, 3.594, 6.163], [5.319, 1.043, 6.739], [2.786, 2.847, 9.57], [3.37, 7.785, 12.955], [3.033, 1.183, 11.877], [9.29, 6.03, 7.845], [9.034, 8.709, 6.136], [0.013, 8.662, 5.486], [8.076, 6.075, 6.764], [2.578, 8.879, 5.826], [1.52, 6.485, 5.737], [8.101, 0.973, 6.239], [6.41, 9.424, 12.752], [1.858, 7.108, 13.058], [9.806, 7.795, 11.663], [10.126, 7.748, 10.071], [3.565, 8.89, 8.255], [4.25, 2.17, 6.343], [3.747, 10.24, 12.077], [7.993, 1.039, 12.238], [6.84, 5.391, 23.807], [10.462, 6.158, 16.954], [4.128, 5.628, 23.907], [1.837, 8.599, 20.019], [1.213, 8.647, 18.197], [1.225, 10.467, 20.37], [8.887, 0.362, 19.088], [4.245, 1.725, 23.946], [8.152, 0.276, 23.949], [0.187, 8.961, 15.875], [6.87, 3.795, 20.493], [7.349, 9.507, 18.501], [3.87, 8.86, 19.128], [6.91, 7.318, 23.121], [1.346, 3.584, 22.338], [5.206, 7.341, 24.34], [10.426, 3.508, 23.926], [6.897, 5.179, 16.679], [6.808, 2.652, 18.239], [10.021, 4.484, 17.831], [2.875, 6.786, 20.603], [1.435, 7.433, 16.458], [8.127, 1.436, 21.643], [4.418, 0.558, 17.279], [9.502, 9.098, 23.742], [0.292, 7.402, 20.632], [3.025, 5.026, 19.08], [9.084, 3.494, 16.406], [10.151, 9.911, 17.551], [7.969, 8.076, 24.514], [8.255, 6.201, 21.976], [9.118, 5.128, 23.501], [5.635, 1.974, 22.514], [1.203, 2.016, 19.398], [2.659, 2.134, 22.865], [4.838, 5.415, 22.092], [8.49, 5.468, 19.007], [2.274, 5.04, 23.344], [2.923, 0.017, 24.106], [8.427, 9.031, 22.032], [6.33, 3.896, 22.359], [4.495, 3.725, 18.39], [3.213, 9.258, 21.742], [3.177, 1.625, 19.648], [10.201, 6.788, 23.987], [4.118, 8.954, 23.576], [6.459, 4.668, 18.58], [4.895, 1.707, 18.8], [4.575, 3.675, 24.421], [5.436, 0.035, 24.067], [7.963, 3.315, 23.405], [9.029, 8.369, 18.629], [6.833, 7.878, 19.929], [4.825, 7.63, 20.401], [2.037, 3.876, 20.504], [9.33, 1.82, 23.284], [9.781, 3.009, 19.383], [0.15, 0.37, 23.894], [0.792, 1.055, 17.719], [8.101, 2.013, 19.709], [6.772, 0.135, 22.441], [8.824, 7.096, 20.171], [2.691, 6.235, 17.61], [2.821, 7.368, 23.802], [1.632, 0.238, 22.373], [5.875, 8.723, 17.288], [1.238, 6.845, 22.595], [5.743, 8.789, 22.173], [0.326, 1.87, 21.738], [0.027, 5.156, 22.007], [0.78, 8.814, 22.71], [6.277, 0.471, 19.771], [0.067, 0.311, 13.824], [6.091, 0.509, 14.895], [1.438, 3.81, 18.095], [8.303, 7.659, 15.264], [6.448, 3.172, 14.729], [7.663, 4.043, 15.505], [3.2, 8.653, 16.196], [4.227, 9.286, 17.393], [1.761, 6.624, 14.575], [5.04, 5.984, 19.297], [4.723, 6.505, 15.338], [5.252, 3.75, 12.231], [2.639, 2.679, 15.775], [8.509, 5.013, 14.193], [8.235, 10.042, 16.785]]}, "structure_after_r2SCAN": {"cell_angstrom": [10.5, 10.5, 30.0], "elements": "O O O Si O O Si Si O O O O O O Si O O Si Si O O O Si O O Si Si Si Si O O O Si Si O O O O O O O O O Si O Si O O O O O O Si Si Si O Si O Si O Si O O Si O Si Si O O O O O O O Hf Hf O O O Hf O O O Hf O Hf Hf O O O O Hf O Hf O O Hf O Hf O Hf O O Hf O Hf O O O O O O Hf O O O O Hf Hf Hf O O O O O Hf O Hf O O O Hf Hf Hf O O Hf O Hf O O O O O Rb Rb O Rb O Ge O Ge O O Rb Rb Rb O O", "tags": "010101000100110001111001111100000010100001110011001100111000000011110011212111122111122221111111211112222122122221112211222111121211211221221121111111111111111", "positions_angstrom": [[1.491, 1.993, 9.109], [2.223, 3.915, 10.662], [9.067, 2.102, 5.603], [3.841, 8.728, 11.677], [9.126, 8.83, 7.76], [1.761, 6.021, 11.833], [10.117, 4.784, 8.484], [3.852, 3.66, 6.772], [1.049, 8.034, 7.827], [5.055, 8.3, 10.642], [8.272, 7.332, 5.76], [5.706, 0.946, 8.33], [7.321, 2.234, 9.943], [0.235, 10.17, 9.306], [5.2, 6.271, 7.386], [8.322, 10.027, 5.565], [3.523, 3.583, 8.332], [0.617, 1.022, 10.078], [0.987, 4.738, 11.264], [0.097, 4.236, 12.551], [8.901, 9.128, 11.919], [2.605, 4.09, 5.859], [10.39, 8.672, 8.763], [1.525, 0.747, 11.391], [0.63, 8.17, 12.545], [8.365, 2.253, 11.187], [7.491, 9.976, 11.777], [9.078, 4.877, 12.67], [1.323, 4.971, 6.234], [8.034, 4.657, 5.957], [4.728, 7.453, 6.38], [4.507, 6.543, 8.834], [7.152, 0.854, 9.081], [3.943, 8.838, 6.676], [2.716, 8.23, 10.509], [4.949, 4.838, 6.682], [10.345, 4.827, 10.074], [9.481, 3.463, 7.78], [6.614, 1.457, 5.884], [8.233, 0.871, 7.862], [0.058, 4.29, 5.494], [7.281, 10.139, 10.128], [3.142, 2.092, 13.119], [3.948, 7.924, 9.478], [1.112, 4.947, 7.862], [1.286, 8.006, 6.215], [9.836, 1.866, 10.618], [3.728, 1.895, 10.48], [4.82, 10.1, 6.25], [6.773, 6.34, 7.647], [8.22, 3.744, 11.825], [9.15, 6.404, 12.055], [9.26, 3.594, 6.163], [5.319, 1.043, 6.739], [2.78, 2.854, 9.57], [3.369, 7.804, 12.928], [3.06, 1.187, 11.85], [9.29, 6.03, 7.845], [9.034, 8.709, 6.136], [0.013, 8.662, 5.486], [8.076, 6.075, 6.764], [2.578, 8.879, 5.826], [1.52, 6.485, 5.737], [8.101, 0.973, 6.239], [6.42, 9.377, 12.728], [1.839, 7.159, 12.993], [9.814, 7.84, 11.632], [10.118, 7.74, 10.044], [3.565, 8.89, 8.255], [4.25, 2.17, 6.343], [3.817, 10.268, 12.054], [7.939, 1.059, 12.218], [6.576, 5.583, 23.601], [10.212, 6.313, 16.751], [3.864, 5.82, 23.701], [1.587, 8.778, 19.819], [0.957, 8.825, 18.002], [0.966, 10.652, 20.152], [8.636, 0.555, 18.862], [3.981, 1.917, 23.74], [7.888, 0.468, 23.743], [-0.06, 9.103, 15.677], [6.611, 3.967, 20.291], [7.107, 9.687, 18.308], [3.617, 9.015, 18.917], [6.646, 7.51, 22.915], [1.082, 3.776, 22.132], [4.943, 7.533, 24.134], [10.162, 3.7, 23.72], [6.711, 5.295, 16.483], [6.576, 2.836, 18.042], [9.808, 4.644, 17.665], [2.624, 6.97, 20.414], [1.184, 7.592, 16.299], [7.875, 1.624, 21.438], [4.159, 0.738, 17.107], [9.239, 9.29, 23.536], [0.039, 7.585, 20.424], [2.79, 5.196, 18.906], [8.909, 3.571, 16.281], [9.901, 10.084, 17.352], [7.705, 8.268, 24.308], [7.992, 6.393, 21.77], [8.855, 5.32, 23.295], [5.372, 2.166, 22.308], [0.962, 2.174, 19.214], [2.395, 2.326, 22.659], [4.575, 5.607, 21.886], [8.253, 5.637, 18.819], [2.01, 5.232, 23.138], [2.659, 0.209, 23.9], [8.164, 9.223, 21.826], [6.066, 4.088, 22.153], [4.259, 3.907, 18.185], [2.949, 9.454, 21.532], [2.949, 1.827, 19.491], [9.938, 6.98, 23.781], [3.854, 9.146, 23.37], [6.228, 4.841, 18.4], [4.652, 1.892, 18.62], [4.312, 3.867, 24.215], [5.172, 0.227, 23.861], [7.7, 3.507, 23.199], [8.787, 8.56, 18.446], [6.581, 8.058, 19.733], [4.576, 7.794, 20.204], [1.782, 4.067, 20.306], [9.066, 2.012, 23.078], [9.556, 3.181, 19.217], [-0.113, 0.562, 23.688], [0.558, 1.232, 17.518], [7.866, 2.199, 19.511], [6.508, 0.327, 22.235], [8.572, 7.271, 19.974], [2.44, 6.434, 17.471], [2.558, 7.56, 23.596], [1.368, 0.43, 22.167], [5.628, 8.905, 17.082], [0.974, 7.037, 22.389], [5.479, 8.981, 21.967], [0.072, 2.054, 21.531], [-0.245, 5.343, 21.792], [0.516, 9.006, 22.504], [6.032, 0.656, 19.578], [-0.014, 0.469, 13.746], [5.838, 0.625, 14.72], [1.218, 3.984, 17.901], [8.021, 7.798, 15.101], [6.338, 3.249, 14.54], [7.502, 4.13, 15.376], [2.95, 8.832, 16.001], [3.981, 9.465, 17.196], [1.662, 6.667, 14.488], [4.803, 6.167, 19.088], [4.492, 6.587, 15.373], [5.186, 3.863, 12.162], [2.404, 2.732, 15.673], [8.415, 5.091, 14.103], [7.984, 10.197, 16.584]]}, "run_times": ["melt and quench of 2 cells with the learned potential PET-MAD, 64 runs (159 atoms): 2,054 to 6,371 s each on 4 vCPUs (AMD EPYC, Intel Xeon).", "r²SCAN relaxation, 125 runs (159 atoms): 105 to 773 s each on 16 vCPUs (AMD EPYC, Intel Xeon).", "HSE06 single point, 4 runs (159 atoms): 440 to 1,208 s each on 16 vCPUs (AMD EPYC, Intel Xeon)."]}